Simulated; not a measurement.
{"formula": "SrCaAg4", "space_group": "Imm2", "property": "optical response and colour of a metal", "method": {"name": "r²SCAN", "program": "dft", "known_error": "In our tests on 21 metals, its reflectance near 633 nm missed the measured one by 4 percentage points in the median, but by 19 to 28 in copper, TiN and AuAl₂, and in an earlier test by 38 in VN."}, "notes": ["The spectrum is that of independent particles, without local fields or spin–orbit coupling. The free electrons' damping isn't calculated, but taken as 0.1 eV. The transitions between bands are smeared by 0.1 eV, and their lifetimes, which would smooth peaks and dips, are left out.", "A reflectance is a flat surface's at normal incidence, and the colour is that of its mirror reflection in daylight. They and ε are means over polarisations. The film is free-standing and has that mean ε, and the sunlight is AM1.5G. The sphere is far smaller than the wavelength, and a value for a range is a mean over photon energy. The dip is the lowest clear local minimum from 390 to 750 nm, and its place is only rough.", "r²SCAN puts the filled d bands of Ag too high, so any transitions from them begin too low, in a true metal by some tenths of an eV.", "The lowest plasmon is taken as the first energy at which ε₁ rises through zero with an ε₂ under 2, or under 5 if that zero is sharp. The strongest peak of energy loss can lie far higher. Over 8 eV ε₁ often grazes zero, so the plasmon can be many eV wide, and another zero could have counted. Its energy hasn't been tested against measurement."], "values": {"unscreened_plasma_energy_of_free_electrons_eV": 4.8, "least_unscreened_plasma_energy_over_polarisations_eV": 4.29, "polarisation_of_plasmon_and_onset": "along a", "lowest_plasmon_eV": 8.02, "interband_onset_eV": null, "reflectance_percent": {"450 nm": 68, "550 nm": 72, "633 nm": 66, "650 nm": 65}, "permittivity_at_633_nm": {"ε1": -11, "ε2": 15}, "dip_in_reflectance": {"wavelength_nm": 720, "reflectance_percent": 63}, "interband_ε2": {"0.5 eV": 63, "0.75 eV": 30, "1 eV": 19, "1.25 eV": 20, "1.5 eV": 19, "2 eV": 14, "3 eV": 3.8, "5 eV": 3.9}, "plasmonic_quality_−ε1/ε2_at_633_nm": 0.76, "colour_CIELAB": {"L*": 87, "a*": -3, "b*": 2, "C*": 4}, "sunlight_absorbed_by_an_opaque_piece_percent": 31, "daylight_through_a_10_nm_film_percent": 35, "width_of_hyperbolic_range_eV": 0.0, "absorption_of_a_small_sphere_in_water_um2_per_um3": {"400 to 700 nm": 32, "700 to 1350 nm": 6.4}, "mean_interband_ε2_from_800_to_2500_nm": 27}, "structure": {"cell": {"a": 4.769, "b": 7.524, "c": 8.131}, "sites": [["Sr", "2a", 0, 0, 0], ["Ca", "2b", 0, 0.5, 0.0897], ["Ag", "4d", 0, 0.1927, 0.3853], ["Ag", "4d", 0, 0.3025, 0.7118]], "relaxed_in": "r²SCAN", "starting_structure": "a calculated one from the Alexandria database"}, "ground_state": {"method": "r²SCAN", "program": "dft", "energy_above_hull_meV_per_atom": 7, "magnetic_order": "none"}, "notes_on_the_results": {"notes": ["The free electrons' plasma energy is 4.80 eV (5.3 along a, 4.3 along b and 4.7 along c). The plasmon is given for light polarised along a, where the crystal conducts best. That polarisation's ε₁ first rises through zero at 4.04 eV, but with an ε₂ of 2.4 that is too damped to count as a plasmon. With such a loss a zero counts only if its width is under a fifth of its energy, and this one's width is 1.71 eV. The lowest zero that is sharp, or has little loss, is the plasmon at 8.02 eV.", "Up to 8 eV, the mean ε₂ of the transitions between bands has a local peak of 3.9 at 5.0 eV. For light polarised along a, the ε₂ of the transitions between bands is already over 1 at 0.3 eV, the lowest energy that is looked at, so no onset is given. A clear window, in which it stays under 1 just above the plasmon, is looked for only where the plasmon lies under 5 eV.", "At 633 nm, by axis, ε is −15 + 13i along a, −1.7 + 14i along b and −17 + 17i along c. Depending on the polarisation, it reflects 74% along a, 51% along b and 74% along c, a contrast of 24 points by the unrounded values.", "Between 0.5 and 5 eV, a small sphere of it in water absorbs with its most prominent peak at 3.35 eV, where its cross-section for each volume is 130 μm² per μm³ and ε is −3.0 + 2.0i for the polarisation that absorbs most. The sphere's plasmon needs ε₁ near −3.5 and a small ε₂.", "From 5.01 eV to 5.86 eV, ε₁ is negative for one polarisation and positive for another, and that is the widest of several such stretches. But to count as hyperbolic it has to be larger in size than ε₂ in both, and no such range is 0.05 eV wide. Within that stretch it comes nearest at 5.46 eV, where ε is −1.0 + 3.9i along a, 0.97 + 3.7i along b and −0.50 + 3.6i along c."]}, "run_times": {"this_property": ["r²SCAN single point with independent-particle optics (6 atoms, 500 k-points, 52 empty bands, k·p interpolation between the k-points): 23 min on 4 vCPUs (AMD EPYC)."]}}